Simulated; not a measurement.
{"formula": "ZnGeAs2", "space_group": "I-42d", "property": "the band gap in LAK, TASK, mTASK or HLE17, semilocal stand-ins for a hybrid", "method": {"name": "a meta-GGA made for gaps, starting from the crystal as relaxed in r²SCAN", "program": "VASP 6.6.1", "settings": {"functional": "TASK"}, "run_in": "TASK", "in_general": "Each meta-GGA is self-consistent on the ground state's structure and magnetic order, without spin–orbit coupling. In our tests against measured gaps, mean errors for s–p semiconductors and wide-gap insulators were: TASK +0.1 and −0.5 eV, mTASK +0.4 and +0.5, LAK −0.2 and −2.4, HLE17 −0.3 and −1.7, and r²SCAN −0.6 and −2.5. All were low for oxides with empty d shells, and TASK averaged −0.7 in oxides and fluorides. VASP gives the levels, and our own scripts find the band edges. Any check in GPAW calls Libxc through a wrapper of our own for LAK and HLE17, and makes some of its PAW files afresh."}, "structure": {"cell": {"a": 5.672, "c": 11.203}, "sites": [["Zn", "4a", 0, 0, 0], ["Ge", "4b", 0, 0, 0.5], ["As", "8d", 0.2509, 0.25, 0.125]], "relaxed_in": "r²SCAN", "starting_structure": "a measured one from the Crystallography Open Database"}, "values": {"band_gap_in_TASK_in_eV": 1.04, "excess_of_the_least_direct_gap_over_the_band_gap_in_TASK_in_eV": 0}, "notes_on_the_results": {"notes": ["Band gap in TASK, by VASP, on the structure that r²SCAN gave: 1.04 eV, direct, at Γ.", "Band gap in r²SCAN itself, by our DFT code in the ground state: 0.60 eV, direct, at Γ."]}, "run_times": {"this_calculation": ["VASP, TASK ground state and band-edge search (8 atoms, 5×5×5 k-mesh): 2.0 min on 16 vCPUs (Intel Xeon)."]}}